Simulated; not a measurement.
{"formula": "Bi12SiO20", "space_group": "I23", "property": "relaxed structure and ground state", "method": {"name": "r²SCAN+D3", "program": "dft", "in_general": "The crystal is relaxed with density functional theory in a plane-wave PAW code, using r²SCAN+D3, with spin. That is r²SCAN, a meta-GGA functional, with the D3(BJ) correction for dispersion forces. DFT starts from a learned potential's guess (PET-MAD or PET-OMat) where that lies near the starting structure, and from the starting structure too where the guess goes far. A few collinear magnetic orders are tried wherever a moment survives, and the relaxation keeps the starting symmetry unless such an order lowers it. All this is at 0 K, for perfectly ordered crystals, without zero-point energy, spin–orbit coupling or a Hubbard U. D3 adds an attraction between pairs of atoms, whose strength goes by their elements and their numbers of neighbours. It is used with Becke–Johnson damping and without its three-body term. D4 has one, but its pair terms differ too, since they depend on charges and have other fitted numbers. In the binding between layers, chains or molecules, that difference outweighed the triples in about half of 38 crystals that we compared. For some elements the pairs' strength can change abruptly with the number of neighbours, which put steps of up to 75 meV per atom in the energies of their measured crystals as we scaled the cells. Such steps turned up with Cr, Mn, Fe, Co, Ni, Ge, Mo, Tc, Ru, Pd, In, Sn, W, Re, Tl and Pb, though seldom with some of them.", "caveats": ["Spin–orbit coupling, which is left out, may narrow this gap. In our tests on 266 insulators with bismuth, pooled over methods from PBE and r²SCAN to hybrids and G₀W₀, it took 0.45 eV off the gap in the median, and up to 1.7."]}, "values": {"volume_Å3_per_atom": 15.53, "density_g_per_cm3": 9.26, "formation_energy_eV_per_atom": -1.511, "band_gap_eV": 2.91, "least_direct_gap_eV": 3.21, "magnetic_order": "none"}, "structure": {"cell": {"a": 10.082}, "sites": [["Bi", "24f", 0.0154, 0.1751, 0.3182], ["Si", "2a", 0, 0, 0], ["O", "8c", 0.1973, 0.1973, 0.1973], ["O", "8c", 0.4056, 0.4056, 0.4056], ["O", "24f", 0.0136, 0.3666, 0.7526]], "relaxed_in": "r²SCAN+D3", "starting_structure": "a measured one from the Crystallography Open Database", "before_relaxation": {"space_group": "I23", "cell": {"a": 10.104}, "sites": [["Bi", "24f", 0.0159, 0.1757, 0.3173], ["Si", "2a", 0, 0, 0], ["O", "8c", 0.1965, 0.1965, 0.1965], ["O", "8c", 0.406, 0.406, 0.406], ["O", "24f", 0.0147, 0.3655, 0.7528]]}}, "measured": ["Measured at an unlisted temperature: a = 10.104 Å (Appl. Phys. A 74, S1016, 2002; COD 1533225). The relaxed volume is 0.7% smaller. In the measured cell, the relaxed fractional coordinates put every atom within 0.02 Å of its measured place."], "notes_on_the_results": {"notes": ["Relaxed Bi₁₂SiO₂₀: space group I23, 33 atoms in the primitive cell, 15.53 Å³ per atom, 9.26 g/cm³", "Neighbours: Bi has 5 O (3 at 2.08 to 2.21 and 2 at 2.60 to 2.64 Å) [1 more O at 3.05 Å]. Si has 4 O at 1.65 Å [SiO₄ tetrahedron]. O1 has 3 Bi at 2.21 Å. O2 has 1 Si at 1.65 Å and 3 Bi at 2.64 Å. O3 has 3 Bi (1 at 2.08, 1 at 2.21 and 1 at 2.60 Å, the nearest two 119° apart). The shortest Bi–Bi distance is 3.54 Å and Bi–Si 3.67 Å.", "Formation energy: −1.511 eV per atom, from rhombohedral Bi (space group R-3m), Si (space group Fd-3m) and O₂ molecules.", "Magnetism: no moments survive from a start with parallel spins.", "Band gap (r²SCAN+D3): 2.91 eV, indirect, from Γ to H. The least direct gap is 3.21 eV, at a point near k = (0.6, 0, 0). Spin–orbit coupling, which is left out, may narrow this gap. In our tests on 266 insulators with bismuth, pooled over methods from PBE and r²SCAN to hybrids and G₀W₀, it took 0.45 eV off the gap in the median, and up to 1.7. Here k is in the reciprocal axes of the conventional cell."]}, "run_times": {"this_calculation": ["The learned potential PET-MAD, first guess at the structure, which DFT may not use (33 atoms): 16 s on 4 vCPUs (AMD EPYC).", "r²SCAN+D3 single point (33 atoms, 3×3×3 k-mesh, spin-polarised): 2.2 min on 4 vCPUs (Intel Xeon).", "r²SCAN+D3 relaxation, 2 runs (33 atoms): 30 s (3×3×3 k-mesh, 7 steps) and 32 s (5×5×5 k-mesh, 2 steps) on 16 vCPUs.", "r²SCAN+D3 single point with band energies, 2 runs (33 atoms, 3×3×3 k-mesh): 27 s (bands at 25 k-points) and 29 s (bands at 37 k-points) on 16 vCPUs (AMD EPYC).", "r²SCAN+D3 single point with band energies (33 atoms, 3×3×3 k-mesh, bands at 9 k-points): 62 s on 4 vCPUs (Intel Xeon).", "s-dftd3, D3 dispersion energies at several volumes (33 atoms): 1 s on 4 vCPUs (Intel Xeon).", "Together these used 46 vCPU-minutes."]}}